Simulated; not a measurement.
{"formula": "NdAlO3", "space_group": "Pm-3m", "property": "Seebeck coefficient against doping and temperature", "of": {"carriers": "holes"}, "method": {"name": "Boltzmann equation at a constant relaxation time, on HSE06's bands without spin–orbit coupling, as our own script fitted them to its levels and r²SCAN's", "program": "Our DFT code and BoltzTraP2 26.3.1", "known_error": "In our only tests with gaps over 1 eV in r²SCAN, on three oxides and TiCoSb, whose gaps reach 2.2 eV, it fell short of all 14 measured coefficients, typically by a third. Those tests were with spin–orbit coupling."}, "notes": ["BoltzTraP2 interpolated the bands from 92 k-points that symmetry leaves distinct, and misses further points near the edges by about 1 meV.", "Each mass is that of one parabolic band with as many holes and the same conductivity or Seebeck coefficient.", "While one sign of carrier conducts, the coefficient depends on how the relaxation time changes with energy, and not on its length. The second set of values has scattering in proportion to the density of states, which in doped crystals missed measurements by more, nearly always falling short, and sometimes had the wrong sign.", "Doping only moves the Fermi level in the static crystal's bands, which is crude at 10²¹ per cm³. Phonon drag and polarons are left out, and whether the crystal can be so doped or so heated isn't calculated.", "The remaining notes are on the crystal's structure and ground state.", "A real form can lie above another if it is made at high pressure or temperature. DFT can also misrank two forms, as r²SCAN puts rutile above anatase, and hcp Co above bcc.", "Nd is calculated as trivalent, with its 4f electrons held in the core, so their moment and levels are left out. Its PAW file is pslibrary's, regenerated with an added f projector that was set by agreement with VASP.", "The gap in r²SCAN is usually too narrow, but the 4f levels that are left out, above all Pr's and Tb's, can really lie inside a wide gap, and make the real one narrower still."], "caution": "Some of these results are doubtful; see the notes after them.", "structure": {"cell": {"a": 3.746}, "sites": [["Nd", "1a", 0, 0, 0], ["Al", "1b", 0.5, 0.5, 0.5], ["O", "3c", 0, 0.5, 0.5]], "relaxed_in": "r²SCAN", "starting_structure": "a calculated one from the Materials Project"}, "values": {"net_doping_per_cm3": [1e+18, 1e+19, 1e+20, 1e+21], "seebeck_coefficient_microvolt_per_K": {"300 K": [633, 435, 243, 89], "600 K": [731, 533, 337, 159], "900 K": [792, 594, 397, 211]}, "seebeck_coefficient_with_scattering_by_density_of_states_microvolt_per_K": {"300 K": [579, 382, 194, 51], "600 K": [670, 472, 277, 104], "900 K": [725, 527, 330, 147]}, "conductivity_over_relaxation_time_1e18_per_ohm_m_s": {"300 K": [0.019, 0.19, 1.9, 19], "600 K": [0.019, 0.19, 1.9, 18], "900 K": [0.018, 0.18, 1.8, 17]}, "fermi_level_below_the_valence_band_top_eV": {"300 K": [-0.12, -0.06, 0.0, 0.12], "600 K": [-0.31, -0.19, -0.06, 0.09], "900 K": [-0.51, -0.33, -0.15, 0.05]}, "conductivity_mass_in_electron_masses": {"300 K": [1.4, 1.4, 1.5, 1.5], "600 K": [1.5, 1.5, 1.5, 1.6], "900 K": [1.6, 1.6, 1.6, 1.6]}, "seebeck_mass_in_electron_masses": {"300 K": [2.9, 2.9, 3.0, 3.1], "600 K": [3.1, 3.1, 3.2, 3.3], "900 K": [3.4, 3.4, 3.4, 3.5]}, "highest_power_factor_over_relaxation_time_1e10_W_per_m_K2_s": {"300 K": 15, "600 K": 46, "900 K": 77}, "doping_at_that_power_factor_per_cm3": {"300 K": 5e+20, "600 K": 1e+21, "900 K": 1e+21}, "seebeck_coefficient_at_that_power_factor_microvolt_per_K": {"300 K": 121, "600 K": 159, "900 K": 211}, "gap_of_these_bands_eV": 4.33}, "ground_state": {"method": "r²SCAN", "program": "our DFT code", "energy_above_hull_meV_per_atom": 21, "magnetic_order_without_4f_moments": "none"}, "notes_on_the_results": {"notes": ["The bands are r²SCAN's, corrected by a fit to HSE06's own levels at 58 k-points. Near the edges the fit misses a point that is left out of it by about 1 meV, on average.", "The bands have a gap of 4.33 eV, against a gap of 3.39 eV in r²SCAN. The 4f electrons of Nd are held in the core. That leaves out their moments, which would scatter the carriers, and their levels, which may lie in the gap and trap them.", "Within 0.3 eV of their top, the valence bands have maxima at R (one valley, shared by 3 bands). Valleys with a barrier of under 15 meV between them count as one.", "These bands leave out spin–orbit coupling, which our DFT code can't give with the PAW files that we made to hold 4f in the core. It would change the coefficient wherever it splits or moves a band's edge, and may well split the holes', which several bands share. In VASP's r²SCAN, the bands have a gap of 3.38 eV with it, and a gap of 3.40 eV without.", "The highest power factor is sought among the dopings of 10¹⁷ to 10²¹ per cm³ that give the coefficient the carriers' own sign, and leave the Fermi level within 0.5 eV of the gap. At 600 and 900 K it is still rising at one of those limits.", "The remaining notes are on the crystal's structure and ground state.", "The crystal lies 21 meV per atom above another structure of this formula, one from the Materials Project in space group R-3c."]}, "run_times": {"this_property": ["Our DFT code, r²SCAN single point with band energies, 4 runs (5 atoms, 256 k-points): from 5 s (bands at 17 k-points) to 10 s (bands at 75 k-points) on 4 vCPUs (Intel Xeon), summing to 26 s.", "Gaussian-process model of a hybrid's correction to the bands, 3 runs: 1 s each on 4 vCPUs (AMD EPYC), summing to 3 s.", "Our DFT code, HSE06 single point with band energies, 2 runs (5 atoms, 5×5×5 k-mesh, light settings): 32 s (bands at 20 k-points) and 49 s (bands at 28 k-points) on 16 vCPUs (Intel Xeon).", "BoltzTraP2, band interpolation and Boltzmann transport (5 atoms, 5 bands, 92 irreducible k-points): 6 s on 4 vCPUs (AMD EPYC).", "BoltzTraP2, band interpolation and search for valleys (5 atoms, 5 bands, 92 irreducible k-points): 3 s on 4 vCPUs (AMD EPYC).", "Together these used 24 vCPU-minutes."]}}